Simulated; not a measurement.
{"material": "amorphous SiO₂/largely crystalline HfO₂ with an oxide layer of 50% B and 50% Lu", "family": "dipole layers between amorphous silica and largely crystalline hafnia", "design": {"dopant": "B", "codopant": "Lu", "share": 50}, "added_cations_1e14_per_cm2": {"B": 3.63, "Lu": 3.63}, "method": "Learned potentials made this structure. NEP89 quenched the two films, and PET-MAD relaxed them, and then, with every mass set to 25 u, melted the middle of the stack at 5000 K, held it at 3200 K for 4.5 ps, cooled it to 1400 K in 9 ps and then to 100 K, and relaxed it. r²SCAN at 500 eV (PAW, Γ point, dipole correction) then relaxed it for up to 12 steps, towards 0.12 eV/Å. Atoms tagged 0 stayed where the potentials put them, and those tagged 2 moved as one body. The undoped stacks' and crystalline oxides' values were calculated beforehand in the DFT code, with the same PAW files. A threshold shift is the vacuum step of a blank, which is the same stack with a layer of HfO₂, less this stack's.", "check_against_measurements": "This method missed its check: for six elements, differences between mean shifts were 0.32 V off, where 0.25 was allowed and predicting no change gives 0.44. That supports a large change's direction, and not its size. The other quantities are unchecked. No measured shift was compared for B. No measured shift was compared for Lu.", "limits": "There is no silicon channel, gate metal or fixed charge, and the layer was put at the interface by hand. The potentials have no explicit long-range electrostatics. PET-MAD's energies favour large dipoles more than r²SCAN's do, so it probably exaggerates differences between layers. The slab's free faces can set its gap. The melt's height is fixed by an assumed volume for each oxide, which the added thickness mostly repeats.", "note": "This is one small glass. Its step scatters from glass to glass by 0.6 to 1.2 V, depending on the layer, so only the mean of many is a prediction. A state's shares are as the DFT code divides it among the atoms, and another division would give other shares.", "zero_of_the_shifts": "The blank only adds HfO₂ to HfO₂, which should shift nothing, yet its vacuum step lies 0.26 ± 0.05 V from that of the stack with no layer, for an unknown cause. So the zero of these shifts is unsure by about that much, and those from the blank were mostly more negative than the measured ones. This layer's mean shift is negative from the blank and positive from the stack with no layer, so the calculation doesn't show which way it moves a threshold.", "threshold_shift_of_all_cells_V": {"mean": -0.141, "standard_error": 0.079, "cells": 125, "mean_from_the_stack_with_no_layer": 0.133}, "r2SCAN": {"vacuum_step_hafnia_less_silica_eV": -2.121, "slab_gap_eV": 4.111, "highest_filled_state_shares": {"O": 0.92, "Si": 0.03, "Hf": 0.0, "B": 0.0, "Lu": 0.04}, "lowest_empty_state_shares": {"O": 0.39, "Si": 0.0, "Hf": 0.6, "B": 0.0, "Lu": 0.01}, "threshold_shift_V": 0.177, "largest_force_left_eV_per_angstrom": 0.086, "dopants": {"B": {"effective_coordination_number": 3.2, "oxygen_bond_angstrom": 1.396, "share_of_its_oxygens_on_Si": 0.18, "share_of_its_oxygens_on_Hf": 0.64}, "Lu": {"effective_coordination_number": 5.09, "oxygen_bond_angstrom": 2.194, "share_of_its_oxygens_on_Si": 0.55, "share_of_its_oxygens_on_Hf": 0.6}}, "Si_O_Si_bridges": 42, "oxygens_on_one_Si": 12, "O_O_bonds": 0}, "structure_from_the_learned_potentials": {"cell_angstrom": [10.5, 10.5, 29.0], "elements": "O O O O O Si Si O Si Si Si Si O O O O O O Si O O O Si O Si Si O Si Si O O O O O O Si O O O O Si O O O O Si Si Si O O O Si Si Si O O O O O O O Si O O O Si O O Si Si O O Hf Hf O Hf Hf O Hf O O O O O Hf O O O O Hf O O Hf Hf Hf Hf Hf O Hf O O Hf Hf O O O O O O O O Hf O O Hf O Hf O O O O O Hf O O Hf O O O O O Hf O O O O Hf O Hf O O O Hf O O O B Lu O O O O B B O O O O B O Lu Lu Lu O", "tags": "11100010101011010011110001001100010111001110101101010011110111000111000021212112221112111112212111112221211122222222222121111112212221112112122211111111111111111111", "positions_angstrom": [[7.146, 8.701, 12.704], [0.362, 8.686, 8.736], [10.028, 9.341, 13.341], [3.056, 2.138, 5.424], [9.836, 2.84, 7.717], [6.588, 8.017, 8.674], [2.471, 8.432, 12.274], [6.633, 6.939, 7.47], [2.001, 8.411, 9.152], [5.746, 5.693, 6.982], [7.064, 3.092, 10.777], [9.728, 3.36, 6.163], [9.311, 9.688, 10.754], [0.706, 5.08, 14.38], [7.892, 8.933, 8.519], [0.21, 3.935, 10.812], [4.562, 0.267, 6.592], [6.863, 2.815, 7.657], [6.38, 5.856, 10.973], [10.388, 1.308, 12.086], [6.512, 3.015, 12.332], [6.542, 7.216, 10.096], [1.737, 2.535, 6.258], [1.404, 1.349, 7.334], [3.181, 6.99, 6.837], [0.564, 5.456, 10.326], [0.522, 5.616, 8.666], [4.098, 9.515, 7.458], [9.488, 10.47, 12.245], [2.631, 9.894, 12.84], [2.936, 9.624, 8.61], [5.341, 8.984, 8.348], [10.031, 4.957, 6.288], [8.151, 0.535, 12.983], [1.696, 6.51, 6.436], [10.106, 2.456, 10.93], [1.843, 8.443, 10.752], [8.558, 8.302, 16.08], [3.284, 7.019, 8.472], [5.412, 4.876, 8.343], [5.715, 2.191, 13.516], [0.509, 1.694, 9.8], [7.256, 4.632, 10.334], [1.871, 3.975, 7.027], [7.095, 5.996, 12.42], [6.883, 3.196, 6.062], [10.389, 3.658, 14.21], [1.969, 6.021, 14.095], [3.531, 8.483, 6.336], [3.069, 5.264, 13.166], [0.426, 2.668, 5.302], [3.449, 5.904, 11.696], [5.512, 3.273, 8.457], [0.095, 1.511, 8.29], [10.069, 6.482, 11.045], [8.703, 6.492, 14.457], [2.158, 5.644, 10.755], [3.777, 7.479, 12.005], [6.562, 4.777, 5.933], [5.708, 0.583, 13.331], [6.394, 2.966, 14.799], [9.396, 9.478, 9.064], [9.449, 0.382, 8.192], [4.343, 6.039, 6.257], [8.344, 2.953, 5.455], [6.963, 10.031, 13.522], [5.765, 2.599, 9.916], [4.844, 5.325, 11.129], [0.892, 5.282, 7.128], [4.426, 1.811, 6.215], [4.299, 2.592, 7.638], [5.72, 2.302, 5.367], [7.404, 1.874, 23.268], [0.632, 3.263, 19.4], [2.151, 0.73, 23.687], [0.361, 8.772, 19.506], [3.904, 1.881, 23.267], [1.716, 10.278, 15.537], [10.474, 9.395, 15.461], [2.148, 5.984, 23.695], [0.401, 3.134, 21.688], [9.151, 8.424, 23.636], [0.928, 2.474, 14.16], [9.287, 0.425, 15.8], [5.433, 5.666, 18.263], [5.656, 0.73, 23.69], [2.102, 7.416, 18.739], [9.972, 7.121, 18.878], [0.582, 9.61, 17.66], [7.309, 3.127, 19.565], [0.18, 1.866, 17.892], [0.399, 5.659, 21.88], [3.899, 7.134, 23.265], [9.062, 2.015, 16.804], [9.152, 9.792, 22.158], [3.744, 8.493, 19.407], [4.5, 3.082, 15.956], [5.706, 4.418, 19.993], [5.804, 0.418, 18.24], [5.199, 7.071, 19.595], [9.149, 5.982, 23.698], [0.401, 1.877, 23.268], [5.653, 9.795, 22.162], [2.839, 1.978, 16.212], [5.651, 5.986, 23.694], [2.34, 1.876, 19.134], [5.661, 9.601, 19.923], [2.254, 4.292, 20.104], [7.404, 0.409, 21.87], [5.651, 3.172, 23.642], [9.152, 3.169, 23.65], [2.15, 9.798, 22.158], [2.148, 8.425, 23.631], [0.4, 8.385, 21.678], [7.402, 7.131, 23.267], [0.4, 0.412, 21.872], [9.151, 4.541, 22.175], [7.411, 3.132, 21.689], [5.648, 8.426, 23.637], [2.154, 9.639, 20.085], [3.902, 8.386, 21.679], [4.303, 6.938, 17.153], [0.767, 6.418, 17.578], [4.852, 5.187, 15.709], [0.743, 4.54, 17.936], [2.056, 0.6, 17.481], [5.434, 1.609, 16.78], [7.406, 8.381, 21.68], [3.9, 5.658, 21.882], [3.829, 10.078, 18.02], [3.905, 0.412, 21.874], [5.651, 4.546, 22.172], [2.153, 3.172, 23.642], [5.549, 1.871, 19.645], [9.182, 3.823, 19.931], [2.65, 6.273, 15.602], [0.4, 7.133, 23.264], [4.228, 3.985, 17.878], [3.857, 3.052, 19.624], [9.15, 0.725, 23.688], [9.087, 9.528, 20.025], [7.403, 5.658, 21.881], [2.148, 4.545, 22.171], [3.903, 3.134, 21.685], [0.1, 7.34, 15.821], [4.153, 2.501, 13.89], [7.442, 9.12, 16.216], [2.447, 1.132, 14.041], [7.418, 4.332, 17.778], [6.867, 9.737, 15.155], [7.258, 6.596, 18.074], [6.984, 9.365, 17.504], [7.996, 5.58, 17.538], [3.958, 6.161, 16.085], [9.305, 3.489, 15.477], [8.489, 2.354, 10.608], [7.739, 1.602, 18.305], [9.032, 5.859, 16.718], [9.152, 6.94, 15.703], [1.609, 7.45, 13.362], [7.367, 8.265, 19.491], [7.658, 4.588, 13.971], [8.814, 7.396, 12.485], [9.304, 3.824, 13.017]]}, "structure_after_r2SCAN": {"cell_angstrom": [10.5, 10.5, 29.0], "elements": "O O O O O Si Si O Si Si Si Si O O O O O O Si O O O Si O Si Si O Si Si O O O O O O Si O O O O Si O O O O Si Si Si O O O Si Si Si O O O O O O O Si O O O Si O O Si Si O O Hf Hf O Hf Hf O Hf O O O O O Hf O O O O Hf O O Hf Hf Hf Hf Hf O Hf O O Hf Hf O O O O O O O O Hf O O Hf O Hf O O O O O Hf O O Hf O O O O O Hf O O O O Hf O Hf O O O Hf O O O B Lu O O O O B B O O O O B O Lu Lu Lu O", "tags": "11100010101011010011110001001100010111001110101101010011110111000111000021212112221112111112212111112221211122222222222121111112212221112112122211111111111111111111", "positions_angstrom": [[7.031, 8.791, 12.553], [0.364, 8.655, 8.658], [10.072, 9.349, 13.178], [3.056, 2.138, 5.424], [9.836, 2.84, 7.717], [6.588, 8.017, 8.674], [2.617, 8.543, 12.11], [6.633, 6.939, 7.47], [1.999, 8.395, 9.097], [5.746, 5.693, 6.982], [7.18, 3.134, 10.677], [9.728, 3.36, 6.163], [9.33, 9.659, 10.687], [0.853, 5.245, 14.218], [7.892, 8.933, 8.519], [0.377, 3.92, 10.738], [4.562, 0.267, 6.592], [6.863, 2.815, 7.657], [6.428, 5.842, 10.904], [10.446, 1.322, 12.05], [6.719, 3.113, 12.26], [6.601, 7.237, 10.095], [1.737, 2.535, 6.258], [1.404, 1.349, 7.334], [3.181, 6.99, 6.837], [0.629, 5.463, 10.306], [0.522, 5.616, 8.666], [4.098, 9.515, 7.458], [9.537, 10.496, 12.133], [2.85, 10.031, 12.561], [2.936, 9.624, 8.61], [5.341, 8.984, 8.348], [10.031, 4.957, 6.288], [8.179, 0.572, 12.81], [1.696, 6.51, 6.436], [10.194, 2.488, 10.908], [1.808, 8.448, 10.691], [8.706, 8.4, 15.815], [3.284, 7.019, 8.472], [5.412, 4.876, 8.343], [5.851, 2.357, 13.414], [0.562, 1.669, 9.783], [7.34, 4.672, 10.221], [1.871, 3.975, 7.027], [7.134, 6.015, 12.342], [6.883, 3.196, 6.062], [10.622, 3.788, 13.971], [2.111, 6.212, 14.016], [3.531, 8.483, 6.336], [3.252, 5.464, 13.14], [0.426, 2.668, 5.302], [3.543, 5.982, 11.604], [5.512, 3.273, 8.457], [0.095, 1.511, 8.29], [10.114, 6.469, 11.014], [8.831, 6.618, 14.19], [2.213, 5.677, 10.747], [3.887, 7.568, 11.777], [6.562, 4.777, 5.933], [5.746, 0.747, 13.262], [6.514, 3.113, 14.717], [9.41, 9.456, 9.0], [9.449, 0.382, 8.192], [4.343, 6.039, 6.257], [8.344, 2.953, 5.455], [6.961, 10.13, 13.363], [5.825, 2.622, 9.917], [4.899, 5.314, 11.045], [0.892, 5.282, 7.128], [4.426, 1.811, 6.215], [4.299, 2.592, 7.638], [5.72, 2.302, 5.367], [7.597, 1.964, 22.943], [0.824, 3.306, 19.113], [2.344, 0.82, 23.363], [0.549, 8.851, 19.207], [4.096, 1.97, 22.943], [1.878, 10.425, 15.224], [10.674, 9.46, 15.222], [2.341, 6.074, 23.371], [0.594, 3.223, 21.364], [9.344, 8.513, 23.312], [1.235, 2.7, 13.794], [9.458, 0.484, 15.532], [5.585, 5.785, 18.017], [5.849, 0.82, 23.366], [2.176, 7.435, 18.525], [10.033, 7.256, 18.57], [0.795, 9.666, 17.345], [7.485, 3.213, 19.246], [0.378, 1.881, 17.638], [0.592, 5.749, 21.556], [4.092, 7.224, 22.94], [9.276, 2.058, 16.542], [9.345, 9.881, 21.834], [3.92, 8.518, 19.011], [4.565, 3.308, 15.776], [5.89, 4.504, 19.677], [5.968, 0.515, 17.984], [5.418, 7.163, 19.377], [9.342, 6.072, 23.373], [0.593, 1.966, 22.944], [5.846, 9.885, 21.838], [2.953, 2.132, 15.941], [5.844, 6.076, 23.37], [2.549, 1.931, 18.84], [5.844, 9.692, 19.609], [2.435, 4.342, 19.798], [7.597, 0.498, 21.545], [5.844, 3.262, 23.318], [9.345, 3.258, 23.326], [2.343, 9.887, 21.834], [2.341, 8.515, 23.306], [0.593, 8.475, 21.354], [7.595, 7.221, 22.943], [0.593, 0.502, 21.548], [9.344, 4.631, 21.851], [7.604, 3.221, 21.364], [5.84, 8.516, 23.312], [2.365, 9.707, 19.739], [4.095, 8.476, 21.354], [4.386, 7.255, 17.085], [0.863, 6.478, 17.316], [5.015, 5.507, 15.697], [0.859, 4.602, 17.669], [2.254, 0.678, 17.183], [5.429, 1.878, 16.715], [7.599, 8.47, 21.356], [4.093, 5.748, 21.557], [4.026, 10.144, 17.675], [4.098, 0.502, 21.55], [5.844, 4.636, 21.848], [2.346, 3.261, 23.318], [5.758, 1.946, 19.422], [9.365, 3.879, 19.608], [2.738, 6.431, 15.565], [0.592, 7.223, 22.94], [4.259, 4.198, 17.658], [4.047, 3.104, 19.325], [9.343, 0.815, 23.364], [9.296, 9.665, 19.719], [7.596, 5.748, 21.557], [2.341, 4.634, 21.847], [4.096, 3.224, 21.361], [0.236, 7.421, 15.571], [4.303, 2.766, 13.683], [7.618, 9.232, 15.993], [2.678, 1.274, 13.757], [7.54, 4.451, 17.498], [6.95, 9.856, 14.992], [7.379, 6.729, 17.715], [7.217, 9.5, 17.287], [8.112, 5.69, 17.223], [4.058, 6.438, 16.034], [9.586, 3.541, 15.259], [8.594, 2.392, 10.506], [7.89, 1.696, 17.972], [9.151, 5.929, 16.403], [9.289, 7.059, 15.428], [1.83, 7.667, 13.328], [7.604, 8.351, 19.174], [7.868, 4.658, 13.838], [8.761, 7.537, 12.239], [9.484, 3.882, 12.821]]}, "run_times": ["melt and quench of 2 cells with the learned potential PET-MAD, 64 runs (164 atoms): 3,859 to 5,714 s each on 4 vCPUs (AMD EPYC, Intel Xeon).", "r²SCAN relaxation, 127 runs (164 atoms): 118 to 786 s each on 16 vCPUs (AMD EPYC, Intel Xeon).", "HSE06 single point, 4 runs (164 atoms): 453 to 815 s each on 16 vCPUs (AMD EPYC, Intel Xeon)."]}